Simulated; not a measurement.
{"formula": "La5MgGa4", "space_group": "P4/mmm", "property": "orbital make-up of the electronic states", "method": {"name": "r²SCAN, with Löwdin's projections of the states", "program": "our DFT code", "known_error": "In our tests on 61 crystals, our DFT code and VASP agreed within 0.05 eV on a centre and 1 point on a share nine times in ten, but another choice of orbitals often changes a share by 10 to 60% of itself, and typically moves a centre by 0.1 eV, or by 0.3 for an early metal's d and 0.7 for a metal's p."}, "notes": ["Our DFT code projects the states on free atoms' orbitals, made orthogonal by Löwdin's method, and our own script averages over energy, so counts and shares are approximate.", "A shell's centre is the mean energy of the middle 80% of its filled states, over all its element's atoms, and its marks are the means around their 10% and 90% points. Its count includes its share of the bonds, so a formally empty shell has one too.", "Energies are from the Fermi level, and states are counted down to −12 eV, or −17 for La 5d, Ga 4s and Ga 4p. A shell may have gaps between its marks, so its centre is a mean and needn't be a level. Weight in a distant band can pull a mark far out, and the centre too.", "Densities of states are of both spins, and are converged to about 5%, except beside narrow peaks and in dips. Those at the Fermi level are averaged over about 0.1 eV, so beside a steep edge they take in its tail.", "The rest of the states lies in shells that aren't named, such as most elements' outer s, or in no orbital, as between the atoms. Most metals' empty p shells aren't projected on, so their neighbours' counts and shares take in part of that weight.", "The d shell of La is wide enough to take in part of the neighbours' states, so its weight in the filled states and at the Fermi level can be too high.", "The f shell of La is empty in the free atom, so its count is mixed in from other states, and its weight in the filled states and at the Fermi level depends much on the projection."], "values": {"filled_shells": {"La 5d": {"electrons_per_atom": 2.3, "centre_eV": -1.73, "lower_mark_eV": -5.6, "upper_mark_eV": -0.3}, "La 4f": {"electrons_per_atom": 0.2, "centre_eV": -0.95, "lower_mark_eV": -3.3, "upper_mark_eV": -0.2}, "Ga 4s": {"electrons_per_atom": 1.2, "centre_eV": -5.92, "lower_mark_eV": -6.6, "upper_mark_eV": -4.2}, "Ga 4p": {"electrons_per_atom": 1.9, "centre_eV": -1.45, "lower_mark_eV": -3.2, "upper_mark_eV": -0.4}}, "states_at_the_fermi_level_per_eV_per_atom": 0.66, "mean_states_per_eV_per_atom_in_ranges_from_the_fermi_level": {"−1.5 to 0 eV": 0.76, "−0.3 to 0 eV": 0.66, "0 to 0.3 eV": 0.59, "0 to 1.5 eV": 1.12}, "shares_at_the_fermi_level_percent": {"La 5d": 57, "Ga 4p": 22, "La 4f": 8, "Ga 4s": 2, "the rest": 11}, "states_at_the_fermi_level_per_eV_per_atom_of_its_element": {"La 5d": 0.74, "La 4f": 0.11, "Ga 4s": 0.04, "Ga 4p": 0.36}}, "structure": {"cell": {"a": 3.782, "c": 19.418}, "sites": [["La", "1a", 0, 0, 0], ["La", "2g", 0, 0, 0.1937], ["La", "2g", 0, 0, 0.3859], ["Mg", "1d", 0.5, 0.5, 0.5], ["Ga", "2h", 0.5, 0.5, 0.0968], ["Ga", "2h", 0.5, 0.5, 0.2944]], "relaxed_in": "r²SCAN", "starting_structure": "a calculated one from the Alexandria database"}, "ground_state": {"method": "r²SCAN", "program": "our DFT code", "energy_above_hull_meV_per_atom": 74, "magnetic_order": "none"}, "notes_on_the_results": {"notes": ["Within 1.5 eV of the Fermi level the density of states, per eV and atom and averaged over about 0.1 eV, is highest (2.03) at +0.95 eV. Within 1.5 eV of the Fermi level it is lowest (0.34) at +0.35 eV."]}, "run_times": {"this_property": ["Our DFT code, r²SCAN single point with density of states (10 atoms, 243 k-points, 1,156-point k-mesh for the density of states): 22 s on 16 vCPUs (AMD EPYC)."]}}